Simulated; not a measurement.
{"step": "WO(Cp)* → W(Cp)* + O*", "abbreviations": {"Cp": "cyclopentadienyl, C5H5"}, "face": "W(110)", "about": "Part of a network of reactions for the thermal atomic layer deposition of W on itself. The slab was cut from the crystal at rev-vdW-DF2's lattice (a = 3.172 Å), and is 6.7 Å thick, with its lowest 50% of atoms held. In rev-vdW-DF2's tests of this slab with Cl, CO and an adatom, a finer k-mesh than the energies' moved an energy of adsorption by up to 0.04 eV (2.1%), a wider cell (where the site was the same) by 0.010 eV (0.5%), and more held layers by 0.02 eV (0.8%), where the percentages are of those energies' mean size.", "method": "Plane-wave PAW DFT in our DFT code. rev-vdW-DF2 made the structures and vibrations, from starts that learned potentials proposed, and r²SCAN+rVV10, optB88-vdW and RPBE are single points on those structures. optB88-vdW is close kin to rev-vdW-DF2, so their agreement shows little, and RPBE has no dispersion, so it binds large fragments too weakly. A star marks what is adsorbed. Each fragment is alone in its cell on a clean face, where a film that grows is crowded and rough. Energies are electronic, with no zero-point energy unless they say so. The slab is W64, with its lowest 32 atoms held, in a cell of 1.14 nm² by 25 Å, with a dipole correction. Its k-mesh is 3×3 for structures and 3×3 for energies, which are extrapolated from a Gaussian smearing of 0.2 eV. Each energy had a search for lower electronic states. rev-vdW-DF2's also tested for a magnet, and the other methods have spin only where it found one. Wavenumbers are with the slab held still, so by the reduced mass the stretch of a bond to one of its atoms is too low, by up to about half where that atom is much the lighter. Reactants and products are each at their lowest found, and apart, from runs that aren't among those timed here. Atoms count as bonded within 1.22 times the sum of their covalent radii plus 0.1 Å, and hollows of different stacking aren't told apart.", "search": "The learned potential PET-MAD began 18 scans and 40 guesses with the bonds half made, and refined the lowest, which it also tried at 24 other places. Another learned potential climbed from 32 copies of the lowest tops. DFT tried 3 of the lowest paths, and a lower one may exist. Moves between sites and conformers are taken to be faster than the step. One calculator jumped between all these structures, which is the likely cause of any warning on its trajectory's energy.", "known_errors": ["Against 15 barriers of small molecules on Ru, Rh, Ir and NiAl, derived from measurements (three are those of functionals that match molecular beams, one of them RPBE), the mean absolute error was 0.41 eV (46% of the mean size) in rev-vdW-DF2, 0.50 (55%) in r²SCAN+rVV10, 0.35 (39%) in optB88-vdW and 0.16 (18%) in RPBE. On average rev-vdW-DF2 put the 7 from the gas 0.56 eV (77%) too low, the 5 splittings on the surface 0.29 eV (31%) too low and the 3 recombinations 0.28 eV (22%) too high. In rev-vdW-DF2, 29 differences between them of over 0.2 eV (0.87 on average) were 58% off, and 86% had the right sign. So rev-vdW-DF2 missed our pass mark (0.2 eV and 25%, with differences under 50% off and 85% right in sign). RPBE met it. Trends between faces are barely tested. No measured case had a halogen, a precursor or a large ligand, or was on Mo or a silicide.", "In all 26 whole reactions that were checked against tabulated enthalpies (of metal halides, carbonyls and RuO₄), all four methods put the way from the gaseous precursor to the film too far uphill, by a mean 1.6 to 1.9 eV a molecule (47% to 57% of the mean size). Their spread doesn't show this error, and how it's shared among the steps is unknown.", "A random 162 steps were searched again on PET-MAD alone, about three times as hard and from another seed. In rev-vdW-DF2 its top was over 0.1 eV lower (about 14% of a typical barrier) in 24, and that much higher in 11. Only 10 of the lower ones were converged saddles that lead to the products, and those were at most 0.5 eV lower.", "As a test of the program alone, VASP made r²SCAN+rVV10 single points on the same structures for 1099 steps of smaller fragments without spin. Its barriers differed from our DFT code's by a mean 0.004 eV (0.6% of their mean size), and by at most 0.03."], "outcome": "The top is a saddle that was converged on DFT's forces, with a negative curvature along its mode. DFT relaxations from its two sides gave the structures before and after it. Those could stop at 0.05 eV/Å, so either may be a shelf and no true minimum.", "top_above_the_reactants_eV": {"rev-vdW-DF2": 0.86, "r²SCAN+rVV10": 0.79, "optB88-vdW": 0.82, "RPBE": 0.79, "range": "0.07 eV, 9% of their mean size (0.07 eV without RPBE)"}, "reaction_energy_eV": {"rev-vdW-DF2": -0.11, "r²SCAN+rVV10": -0.24, "optB88-vdW": -0.13, "RPBE": -0.24, "range": "0.13 eV, 72% of their mean size (0.13 eV without RPBE)", "signs": "agree"}, "rates": {"about": "By transition-state theory, at kT/h over the highest in free energy of the top and the two sides, with no tunnelling, diffusion or count of equivalent paths. Where two fragments meet, a constant is per site, and is to be multiplied by both coverages. The adsorbate's atoms vibrate harmonically on a rigid slab, with imaginary modes and those under 50 cm⁻¹ raised to that, which understates the entropy of what is loosely bound.", "°C": [200, 300, 400], "forward": {"rev-vdW-DF2_zero_point_change_to_the_top_eV": 0.0, "rev-vdW-DF2_prefactor_over_the_top_at_300_°C_per_s": "1.3e+13", "log10_rate_constant_per_s": {"rev-vdW-DF2": [3.9, 5.6, 6.7], "r²SCAN+rVV10": [4.6, 6.1, 7.2], "optB88-vdW": [4.4, 5.9, 7.0], "RPBE": [4.6, 6.1, 7.2], "range": [0.7, 0.5, 0.5], "range_without_RPBE": [0.7, 0.5, 0.5]}}, "backward": {"rev-vdW-DF2_zero_point_change_to_the_top_eV": -0.01, "rev-vdW-DF2_prefactor_over_the_top_at_300_°C_per_s": "2.7e+12", "log10_rate_constant_per_s": {"rev-vdW-DF2": [2.3, 4.1, 5.3], "r²SCAN+rVV10": [1.6, 3.5, 4.8], "optB88-vdW": [2.5, 4.3, 5.5], "RPBE": [1.6, 3.5, 4.8], "range": [0.9, 0.8, 0.7], "range_without_RPBE": [0.9, 0.8, 0.7]}}}, "in_rev-vdW-DF2": {"apart": {"WO(Cp)*": "W to 4 W; C to 1 W; O to 1 W", "W(Cp)*": "W to 4 W", "O*": "O to 3 W"}, "along_the_path": {"before": {"eV_against_the_top_on_the_structures_mesh": -0.71, "parting_W1–O12_Å": 2.14, "bonded": "W to 4 W; O to 3 W"}, "top": {"eV_against_the_top_on_the_structures_mesh": 0.0, "parting_W1–O12_Å": 3.01, "bonded": "W to 4 W; O to 3 W"}, "after": {"eV_against_the_top_on_the_structures_mesh": -0.03, "parting_W1–O12_Å": 3.26, "bonded": "W to 3 W; O to 3 W"}}, "at_the_top": {"bonds_to_the_slab_Å": {"W1–W(s)": [2.53, 2.58, 2.63, 3.29], "O12–W(s)": [2.0, 2.1, 2.17]}, "own_bonds_Å": {"W1–C2": 2.39, "W1–C4": 2.36, "C2–C4": 1.43, "W1–C6": 2.38, "C4–C6": 1.43, "W1–C8": 2.42, "C6–C8": 1.43, "W1–C10": 2.42, "C2–C10": 1.43, "C8–C10": 1.42}, "bader_charge_e": -0.96, "bader_charges_e": {"W1": 0.51, "C2": -0.14, "C4": -0.15, "C6": -0.15, "C8": -0.13, "C10": -0.12, "O12": -1.12}, "work_function_eV": {"clean": 5.02, "with_it": 4.45}, "d_band_centre_of_the_bonded_atoms_when_clean_eV": 0.0, "largest_move_of_a_slab_atom_Å": 0.11, "wavenumbers_cm-1": "14i 29 39 56 98 145 226 273 280 291 355 476 569 574 775 781 795 818 821 859 876 992 996 1043 1050 1105 1244 1334 1346 1408 1413 3136 3140 3150 3153 3161", "structure_Å": "W1 0.00 0.00 1.94; C2 -0.72 -1.26 3.84; H3 -0.96 -2.31 3.73; C4 0.57 -0.71 4.12; H5 1.49 -1.28 4.25; C6 0.45 0.71 4.17; H7 1.26 1.41 4.35; C8 -0.91 1.04 3.92; H9 -1.33 2.04 3.87; C10 -1.63 -0.17 3.72; H11 -2.69 -0.25 3.49; O12 0.79 -2.82 1.26; W(s) -0.64 -1.72 0.06; W(s) -1.57 0.87 0.08; W(s) 2.14 -1.70 0.11; W(s) 1.31 0.91 -0.02; W(s) 0.32 -4.34 0.06"}}, "run_times": ["a search for a fragment's poses with the learned potential PET-MAD (76 atoms): 484 s on 16 vCPUs (Intel Xeon).", "a search for a step's saddles with the learned potential PET-MAD (76 atoms): 637 s on 16 vCPUs (AMD EPYC).", "rev-vdW-DF2 search for a saddle and its ends in our DFT code, with the learned potential PET-MAD choosing the steps, 2 runs (76 atoms): 1,019 to 1,806 s each on 16 vCPUs (AMD EPYC, Intel Xeon).", "rev-vdW-DF2 relaxation of a slab in our DFT code (64 atoms): 78 s on 16 vCPUs (Intel Xeon).", "rev-vdW-DF2 single point on a slab in our DFT code, with a search for lower electronic states, 3 runs (64 to 76 atoms): 122 to 403 s each on 16 vCPUs (AMD EPYC, Intel Xeon).", "r²SCAN+rVV10 single point on a slab in our DFT code, with a search for lower electronic states, 2 runs (64 to 76 atoms): 151 to 209 s each on 16 vCPUs (AMD EPYC).", "optB88-vdW single point on a slab in our DFT code, with a search for lower electronic states, 2 runs (64 to 76 atoms): 45 to 161 s each on 16 vCPUs (AMD EPYC, Intel Xeon).", "RPBE single point on a slab in our DFT code, with a search for lower electronic states, 2 runs (64 to 76 atoms): 29 to 46 s each on 16 vCPUs (AMD EPYC).", "searches for saddles and their ends with a learned potential, and not DFT (76 atoms): 15 s on one shared H100.", "rev-vdW-DF2 force constants of an adsorbate by finite differences in our DFT code, 2 runs (76 atoms): 1,418 to 2,023 s each on 16 vCPUs (AMD EPYC, Intel Xeon)."]}